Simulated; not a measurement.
{"formula": "MgRhPdSb", "space_group": "F-43m", "property": "optical response and colour of a metal", "method": {"name": "r²SCAN", "program": "dft", "known_error": "In our tests on 21 metals, its reflectance near 633 nm missed the measured one by 4 percentage points in the median, but by 19 to 28 in copper, TiN and AuAl₂, and in an earlier test by 38 in VN."}, "notes": ["The spectrum is that of independent particles, without local fields or spin–orbit coupling. The free electrons' damping isn't calculated, but taken as 0.1 eV. The transitions between bands are smeared by 0.1 eV, and their lifetimes, which would smooth peaks and dips, are left out.", "A reflectance is a flat surface's at normal incidence, and the colour is that of its mirror reflection in daylight. They and ε are means over polarisations. The film is free-standing and has that mean ε, and the sunlight is AM1.5G. The sphere is far smaller than the wavelength, and a value for a range is a mean over photon energy. The dip is the lowest clear local minimum from 390 to 750 nm, and its place is only rough.", "The lowest plasmon is taken as the first energy at which ε₁ rises through zero with an ε₂ under 2, or under 5 if that zero is sharp. The strongest peak of energy loss can lie far higher. Over 8 eV ε₁ often grazes zero, so the plasmon can be many eV wide, and another zero could have counted. Its energy hasn't been tested against measurement."], "structure": {"cell": {"a": 6.395}, "sites": [["Mg", "4a", 0, 0, 0], ["Rh", "4c", 0.25, 0.25, 0.25], ["Pd", "4d", 0.75, 0.75, 0.75], ["Sb", "4b", 0.5, 0.5, 0.5]], "relaxed_in": "r²SCAN", "starting_structure": "a calculated one from the Alexandria database"}, "values": {"unscreened_plasma_energy_of_free_electrons_eV": 5.65, "lowest_plasmon_eV": 17.27, "interband_onset_eV": null, "reflectance_percent": {"450 nm": 44, "550 nm": 38, "633 nm": 31, "650 nm": 32}, "permittivity_at_633_nm": {"ε1": 2.9, "ε2": 7.3}, "dip_in_reflectance": {"wavelength_nm": 620, "reflectance_percent": 31}, "interband_ε2": {"0.5 eV": 46, "0.75 eV": 20, "1 eV": 11, "1.25 eV": 6.7, "1.5 eV": 6.6, "2 eV": 7.1, "3 eV": 15, "5 eV": 5.3}, "colour_CIELAB": {"L*": 67, "a*": -3, "b*": -9, "C*": 9}, "sunlight_absorbed_by_an_opaque_piece_percent": 44, "daylight_through_a_10_nm_film_percent": 40, "absorption_of_a_small_sphere_in_water_um2_per_um3": {"400 to 700 nm": 16, "700 to 1350 nm": 12}, "mean_interband_ε2_from_800_to_2500_nm": 15}, "ground_state": {"method": "r²SCAN", "program": "dft", "energy_above_hull_meV_per_atom": 109, "magnetic_order": "none"}, "notes_on_the_results": {"notes": ["The mean ε₁ first rises through zero at 1.78 eV, but with an ε₂ of 7.4 that is too damped to count as a plasmon. The lowest zero that is sharp, or has little loss, is the plasmon at 17.27 eV.", "Up to 8 eV, the mean ε₂ of the transitions between bands has local peaks of 15 at 2.9 eV, 9.0 at 4.5 eV, 11 at 5.6 eV and 11 at 7.3 eV. It is already over 1 at 0.3 eV, the lowest energy that is looked at, so no onset is given. A clear window, in which it stays under 1 just above the plasmon, is looked for only where the plasmon lies under 5 eV.", "Between 0.5 and 5 eV, a small sphere of it in water absorbs with its most prominent peak at 4.81 eV, where its cross-section for each volume is 62 μm² per μm³ and ε is 0.04 + 6.2i. The sphere's plasmon needs ε₁ near −3.5 and a small ε₂."]}, "run_times": {"this_property": ["r²SCAN single point with independent-particle optics (4 atoms, 1,024 k-points, 62 bands, k·p interpolation between the k-points): 28 s on 4 vCPUs (AMD EPYC)."]}}